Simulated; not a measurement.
{"material": "amorphous Al₁₃Te₈₇ oxide", "family": "optical oxide films and glasses", "design": {"base": "Te", "second": "Al", "second_percent": 13, "third": null, "third_percent": 0, "fourth": null, "fourth_percent": 0}, "nominal_atomic_percent": {"Al": 4.43, "O": 65.93, "Te": 29.64}, "method": "One cell of this glass, which learned potentials quenched from the melt and DFT then relaxed. One cell's values scatter about the glass's. Springs kept the hot anions from pairing. So fast a quench leaves more disorder than a real glass has, and the composition may really crystallise or unmix. VASP then calculated the cells in r²SCAN+rVV10 at one k-point, without spin. A cell counts as relaxed if no force is over 0.15 eV/Å. A learned potential proposes how the ions follow a strain or a field, and directions in which it slides are pinned. That can leave one cell's modulus a fifth too high. The moduli are Voigt's averages, an upper bound. Neighbours are counted within 1.32 times the cation's usual distance to its three nearest anions, and their means are over the cations. The mean bond length averages each kind of bond's median. The formation energy is from the elements' crystals and molecules, whose runs had their own cutoff and k-meshes, with no correction. The electrons' responses are plain r²SCAN's. The spectrum is of independent electrons on a finer mesh, with the empty bands raised by HSE06's shift. Tauc's line is fitted where α is 30,000 to 200,000 per cm, and no gap is given where it ends well below the cells' lowest transitions. The index is at 633 nm, from ε∞ in a finite field, with that spectrum's dispersion.", "check_against_measurements": {"summary": "Against measurements on dense films and bulk glasses of oxides and oxynitrides, this method's mean error, and its root-mean-square error in a change, were: density 1% low and 5% (45 cases); Young's modulus 18% low and 21% (29 cases); index 1% high and 3% (34 cases); dielectric constant κ 3% low and 37% (76 cases); Tauc gap 13% low and 23% (31 cases, and 1 with no value). Over amorphous materials of all sorts, they were 1% high and 2% for 50 bond lengths, and 1% high and 13% for 53 coordination numbers. No formation energy or thermal conductivity was compared.", "properties": {"density": {"bar": "met", "least_change_taken_as_resolved": "12%"}, "Young's modulus": {"bar": "missed, with an error in a change of 21% (23% among films), against a bar of 11% and 64% for predicting no change", "least_change_taken_as_resolved": "26%"}, "refractive index": {"bar": "missed, with an error in a change of 4.1% among films, against a bar of 3.5% and 19% for predicting no change", "least_change_taken_as_resolved": "7%"}, "dielectric constant κ": {"bar": "missed, with an error in a change of 37% (45% among films), against a bar of 15% and 90% for predicting no change", "least_change_taken_as_resolved": "57%"}, "Tauc gap": {"bar": "missed, with an error in a change of 23%, against a bar of 9% and 39% for predicting no change", "least_change_taken_as_resolved": "26%"}, "mean bond length": {"bar": "missed, with an error in a change of 2.7% among films, against a bar of 2% and 22% for predicting no change", "least_change_taken_as_resolved": "4%"}, "mean coordination number": {"bar": "missed, with an error in a change of 13% (15% among films), against a bar of 10% and 69% for predicting no change", "least_change_taken_as_resolved": "17%"}}}, "atoms_in_the_cell": {"Al": 4, "O": 64, "Te": 29}, "density_g_per_cm3": 5.296, "youngs_modulus_gpa": 50.222, "mean_coordination": 3.97, "mean_bond_length_angstrom": 1.938, "formation_energy_ev_per_atom": -1.295, "static_dielectric_constant": 19.782, "refractive_index": 2.133, "tauc_gap_ev": 3.446, "bulk_modulus_gpa": 31.525, "shear_modulus_gpa": 20.341, "electronic_dielectric_constant": 4.286, "hse06_gap_between_levels_at_gamma_ev": 3.716, "failures": [], "structure_from_the_learned_potential": {"cubic_cell_side_angstrom": 11.321, "positions_angstrom": {"Al": [[1.365, 7.616, 2.209], [2.16, 2.44, 7.324], [2.581, 2.168, 1.515], [3.247, 10.8, 6.296]], "O": [[2.046, 2.505, 3.246], [3.321, 8.39, 10.332], [4.83, 1.69, 10.808], [10.017, 2.315, 10.803], [7.634, 0.742, 10.609], [4.38, 2.461, 1.995], [2.522, 6.542, 1.294], [0.916, 1.911, 0.723], [7.354, 6.612, 3.282], [0.48, 6.343, 3.201], [5.751, 11.188, 1.437], [7.029, 10.811, 7.944], [7.436, 3.349, 10.589], [1.694, 4.001, 8.336], [9.613, 6.851, 4.976], [0.15, 0.088, 2.712], [4.535, 11.003, 5.078], [6.421, 2.557, 4.509], [1.466, 6.757, 8.921], [1.881, 9.266, 1.565], [6.31, 8.322, 7.754], [6.622, 5.906, 10.343], [7.833, 8.512, 9.931], [8.664, 6.926, 7.683], [5.397, 4.895, 3.902], [2.815, 0.367, 1.64], [9.055, 2.776, 5.202], [2.253, 0.877, 6.482], [9.514, 5.262, 2.277], [0.749, 9.185, 9.945], [8.423, 7.366, 0.825], [0.079, 5.83, 6.781], [5.174, 8.237, 4.899], [0.067, 7.376, 0.89], [2.56, 3.771, 0.544], [8.083, 9.132, 2.587], [9.874, 0.305, 5.986], [5.46, 10.034, 10.213], [10.177, 3.928, 8.808], [4.06, 10.353, 7.817], [7.395, 5.245, 5.646], [7.933, 9.382, 5.778], [5.385, 8.172, 0.653], [2.945, 4.945, 3.432], [9.851, 9.569, 0.16], [2.496, 7.739, 3.745], [2.146, 9.499, 5.854], [3.804, 6.247, 5.512], [8.031, 0.315, 4.225], [3.91, 7.346, 7.9], [0.379, 8.909, 3.582], [4.857, 4.879, 7.554], [6.766, 4.614, 1.466], [2.313, 3.6, 5.875], [6.493, 2.59, 8.146], [3.808, 2.344, 8.033], [4.017, 5.849, 10.483], [11.101, 4.084, 4.405], [0.021, 2.242, 6.682], [9.831, 0.391, 8.751], [10.074, 2.44, 2.443], [1.002, 1.721, 8.867], [4.37, 9.462, 2.712], [10.761, 9.226, 6.114]], "Te": [[5.228, 7.389, 10.14], [10.834, 2.184, 4.732], [5.416, 11.32, 8.815], [8.053, 8.964, 7.929], [11.306, 4.677, 2.55], [3.432, 3.3, 4.322], [9.247, 5.667, 6.399], [1.867, 10.579, 2.923], [5.686, 9.877, 4.082], [11.281, 0.406, 7.596], [7.932, 5.035, 0.074], [10.709, 8.035, 10.631], [2.3, 8.511, 8.782], [3.737, 5.17, 0.969], [5.311, 6.642, 6.769], [5.9, 1.795, 1.004], [0.894, 8.186, 5.271], [7.916, 9.257, 0.446], [8.426, 1.99, 9.473], [0.241, 3.328, 9.849], [4.337, 9.986, 0.749], [7.233, 4.642, 3.762], [7.545, 1.572, 5.581], [9.047, 7.353, 2.823], [9.399, 10.099, 4.831], [4.124, 6.725, 3.69], [10.599, 1.116, 1.203], [5.032, 3.473, 8.902], [1.824, 5.587, 7.293]]}}, "structure_relaxed_by_dft": {"cubic_cell_side_angstrom": 11.486, "positions_angstrom": {"Al": [[1.363, 7.683, 2.257], [2.145, 2.499, 7.392], [2.652, 2.18, 1.535], [3.187, 10.959, 6.347]], "O": [[2.144, 2.543, 3.267], [3.438, 8.441, 10.457], [5.011, 1.747, 10.86], [10.226, 2.392, 10.945], [7.891, 0.777, 10.83], [4.475, 2.394, 1.923], [2.522, 6.586, 1.318], [0.988, 1.962, 0.724], [7.516, 6.635, 3.362], [0.475, 6.365, 3.22], [5.826, 11.318, 1.313], [7.031, 10.967, 8.013], [7.606, 3.46, 10.771], [1.61, 4.101, 8.337], [9.769, 6.878, 5.025], [0.241, 0.049, 2.642], [4.432, 11.095, 5.067], [6.523, 2.635, 4.762], [1.647, 6.763, 9.062], [1.893, 9.336, 1.567], [6.397, 8.433, 7.81], [6.819, 6.074, 10.569], [7.794, 8.693, 10.144], [8.73, 7.109, 7.635], [5.479, 5.037, 4.109], [2.845, 0.346, 1.62], [9.208, 2.801, 5.207], [2.268, 0.91, 6.597], [9.651, 5.147, 2.433], [0.864, 9.153, 10.061], [8.493, 7.69, 1.032], [11.425, 6.183, 7.128], [5.188, 8.371, 4.894], [0.077, 7.474, 0.9], [2.668, 3.823, 0.583], [8.459, 9.141, 3.418], [9.993, 0.414, 6.18], [5.443, 10.257, 10.262], [10.335, 3.997, 8.944], [4.083, 10.482, 7.824], [7.577, 5.295, 5.734], [8.086, 9.627, 5.931], [5.531, 8.386, 0.594], [2.988, 5.017, 3.557], [10.077, 9.647, 11.402], [2.508, 7.821, 3.781], [2.041, 9.686, 5.93], [3.812, 6.401, 5.624], [8.009, 0.343, 4.42], [3.995, 7.4, 8.007], [0.341, 8.962, 3.587], [4.982, 4.96, 7.646], [6.771, 4.675, 1.499], [2.347, 3.612, 5.91], [6.492, 2.606, 8.248], [3.774, 2.471, 8.173], [4.206, 5.954, 10.767], [11.321, 4.074, 4.479], [0.048, 2.319, 6.742], [9.97, 0.515, 8.908], [10.317, 2.377, 2.475], [0.976, 1.808, 8.943], [4.434, 9.613, 2.657], [10.809, 9.331, 6.08]], "Te": [[5.399, 7.454, 10.324], [10.982, 2.195, 4.823], [5.396, 11.48, 8.822], [8.093, 9.154, 7.869], [11.458, 4.685, 2.616], [3.457, 3.352, 4.394], [9.376, 5.761, 6.514], [1.936, 10.687, 2.86], [5.635, 10.021, 4.106], [11.354, 0.485, 7.665], [8.005, 5.084, 0.19], [10.979, 8.054, 10.751], [2.451, 8.531, 8.901], [3.78, 5.253, 1.05], [5.343, 6.694, 6.85], [5.988, 1.782, 0.943], [0.817, 8.367, 5.325], [8.168, 9.417, 0.307], [8.635, 2.028, 9.691], [0.256, 3.387, 9.939], [4.442, 10.107, 0.656], [7.284, 4.707, 3.884], [7.693, 1.654, 5.77], [9.239, 7.379, 3.052], [9.463, 10.341, 4.793], [4.118, 6.813, 3.792], [10.866, 1.122, 1.198], [5.081, 3.518, 9.004], [1.701, 5.716, 7.371]]}}, "run_times": ["melt and quench on the learned potential PET-MAD-S 1.6 (with VASP's single points, to correct its pressure), 6 runs (97 to 102 atoms): 5,020 to 8,030 s each on 4 vCPUs (AMD EPYC, Intel Xeon).", "r²SCAN+rVV10 relaxation in VASP, 6 runs (97 to 102 atoms): 309 to 1,465 s each on 16 vCPUs (AMD EPYC, Intel Xeon).", "r²SCAN response to a field in VASP, 4 runs (97 to 102 atoms): 992 to 2,359 s each on 16 vCPUs (AMD EPYC, Intel Xeon).", "r²SCAN+rVV10 force constants in VASP, 4 runs (97 to 102 atoms): 324 to 596 s each on 16 vCPUs (AMD EPYC, Intel Xeon).", "r²SCAN+rVV10 elastic constants in VASP, 6 runs (97 to 102 atoms): 440 to 1,053 s each on 16 vCPUs (AMD EPYC, Intel Xeon).", "HSE06 levels in VASP, 4 runs (97 to 102 atoms): 136 to 215 s each on 16 vCPUs (AMD EPYC, Intel Xeon).", "r²SCAN optical spectrum in VASP, 4 runs (97 to 102 atoms): 352 to 910 s each on 16 vCPUs (AMD EPYC, Intel Xeon)."]}